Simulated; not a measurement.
{"formula": "C5H5NICl", "space_group": "P-1", "property": "refractive index and optical absorption", "method": {"name": "r²SCAN+rVV10 by independent particles, moved to HSE06's gap, without excitons, local fields, phonons or spin–orbit coupling", "program": "dft", "known_error": "In our tests on three crystals of molecules or rare-gas atoms the refractive index was 6 to 9% too high, partly because their relaxed cells are denser than the measured ones."}, "notes": ["Local fields, which are strong in a molecule or a molecular ion, would lower the index most along its bonds, and can halve the birefringence. If p, d or f levels of I form a band edge, spin–orbit coupling mixes them, which can brighten a weak or forbidden transition, though not one that parity forbids, and can shrink the spread between polarisations.", "The onsets rest on HSE06's gap, which is too narrow in such crystals, and leave out excitons, which lower a real edge and so take back much of that error, or reverse it. In our two tests, that gap lay 0.3 and 0.4 eV above the measured edge of absorption.", "Coordinates of k are in the reciprocal axes of the conventional cell.", "The remaining notes are on the crystal's structure and ground state.", "In a crystal of molecules, the gap in r²SCAN+rVV10 was typically 35 to 45% narrower than by G₀W₀ in our tests.", "With spin–orbit coupling a gap in r²SCAN+rVV10 is usually too narrow, so it needn't be nearer the real one than the gap without."], "caution": "Some of these results are doubtful; see the notes after them.", "structure": {"cell": {"a": 5.036, "b": 8.368, "c": 8.947, "alpha": 78.2, "beta": 75.96, "gamma": 89.8}, "sites": [["C", "2i", 0.0272, 0.1249, 0.226], ["C", "2i", 0.032, 0.4331, 0.2919], ["C", "2i", 0.1143, 0.596, 0.8121], ["C", "2i", 0.1115, 0.7506, 0.8474], ["C", "2i", 0.1673, 0.1613, 0.33], ["H", "2i", -0.0275, 0.9971, 0.7971], ["H", "2i", 0.0456, 0.551, 0.3225], ["H", "2i", 0.2287, 0.4989, 0.8628], ["H", "2i", 0.2831, 0.0725, 0.3911], ["H", "2i", 0.2774, 0.3319, 0.4386], ["N", "2i", 0.1712, 0.313, 0.3571], ["I", "2i", 0.4918, 0.2415, 0.6597], ["Cl", "2i", 0.2776, 0.7852, 0.9848]], "relaxed_in": "r²SCAN+rVV10", "starting_structure": "a measured one from the Crystallography Open Database"}, "values": {"refractive_index_at_long_wavelengths": 1.86, "electronic_permittivity": 3.47, "refractive_index_at_589_nm": 1.94, "refractive_index_at_589_nm_by_polarisation": {"at 48° from a": 1.68, "at 20° from b": 2.0, "at 31° from c": 2.12}, "birefringence_at_long_wavelengths": 0.389, "birefringence_at_589_nm": 0.439, "abbe_number": 13, "onset_of_direct_absorption_at_1_per_μm_eV": 3.03, "onset_above_band_gap_eV": 0.1, "onset_of_direct_absorption_at_10_per_μm_eV": 3.29, "direct_absorption_at_589_nm_per_μm": 0, "efficiency_of_an_ideal_solar_cell_0.5_μm_thick_by_direct_absorption_percent": 4.4}, "ground_state": {"method": "r²SCAN+rVV10", "program": "dft", "energy_above_hull_meV_per_atom": 245, "magnetic_order": "none"}, "notes_on_the_results": {"notes": ["Every transition is moved up by 0.70 eV, which makes the least direct gap 2.95 eV, as in HSE06. The band gap in HSE06 is 2.92 eV, and without phonons nothing is absorbed between the two.", "The transition across r²SCAN+rVV10's least direct gap, at the zone-boundary point k = (0, 0.5, 0.5), is forbidden or nearly so: its Kane energy 2|p|²/m is under 0.01 eV. The first transition at that point whose mean Kane energy is 1 eV or more lies 2.34 eV higher.", "Some polarisation reaches 1 per μm at 2.99 eV, and at 3.15 eV all of them do, a spread of 0.16 eV. The first polarisation lies at 34° from b and the last at 34° from a, 81° apart.", "Up to 10 eV, the mean ε₂, smoothed by 0.1 eV, has peaks of 1.2 at 3.5 eV, 0.88 at 4.2 eV, 4.8 at 5.8 eV and 3.2 at 8.7 eV.", "Sunlight (AM1.5G) offers 2.3 mA/cm² above the band gap of 2.92 eV, of which a film 500 nm thick on a mirror, with no reflection at its front, absorbs 1.8. With only the radiative loss of a perfect absorber with that gap, a film's efficiency would be 4.4%.", "Spin–orbit coupling, which is left out, narrows the least direct gap by 0.25 eV, and may move the onsets by as much. The Abbe number would be lower, with the edge so near to blue light.", "The remaining notes are on the crystal's structure and ground state.", "Its volume ends 7% smaller than in the measured structure from which it began. The calculation leaves out thermal and zero-point expansion."]}, "run_times": {"this_property": ["HSE06 single point with band energies (26 atoms, 36 k-points, bands at 6 k-points): 20 s on 32 vCPUs (Intel Xeon).", "r²SCAN+rVV10 single point with independent-particle optics (26 atoms, 54 k-points, 131 bands, k·p interpolation between the k-points): 25 s on 16 vCPUs (Intel Xeon).", "r²SCAN+rVV10 single point with independent-particle optics (26 atoms, 54 k-points, 1 k-point for the optics, 37 empty bands): 21 s on 16 vCPUs (Intel Xeon).", "Together these used 23 vCPU-minutes."]}}